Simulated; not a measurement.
{"formula": "Ba5Ga3", "space_group": "I4/mcm", "property": "relaxed structure and formation energy", "method": {"name": "r²SCAN", "program": "dft", "known_error": "On alloys and other crystals with few anions or none in our tests, it missed measured formation enthalpies by 0.05 eV per atom and volumes by 1.5% on average. Its competing phases and elements may have used any of our builds. Put on one zero, their energies agreed within 0.13 meV per atom in nine of ten, but about one magnetic run in fifty ended in another state."}, "notes": ["A learned potential took the relaxation's first steps, and DFT finished it. No distortion of lower symmetry was looked for, except any that an order of spins or orbitals brings, so the crystal may be unstable against one.", "The hull is built from a list of measured and predicted phases of these elements, in the same method. Most of those were relaxed by a learned potential and then loosely by DFT, which in a few left the potential's cell as it was.", "The states at the Fermi level are averaged over about 0.1 eV.", "A label such as Ba1 counts that element's sites, in the structure's order.", "The formation energy is relative to bcc Ba and α-Ga.", "Our list of phases has no other structure of this formula, so none was compared."], "caution": "Some of these results are doubtful; see the notes after them.", "structure": {"cell": {"a": 8.66, "c": 17.319}, "sites": [["Ba", "4c", 0, 0, 0], ["Ba", "16l", 0.1846, 0.6846, 0.1446], ["Ga", "4a", 0, 0, 0.25], ["Ga", "8h", 0.4001, 0.9001, 0]], "relaxed_in": "r²SCAN", "before_relaxation": {"source": "a guess, made by putting other elements into another crystal's structure, and relaxing or resizing it with learned potentials", "space_group": "I4/mcm", "cell": {"a": 8.603, "c": 17.378}, "sites": [["Ba", "4c", 0, 0, 0], ["Ba", "16l", 0.1841, 0.6841, 0.1447], ["Ga", "4a", 0, 0, 0.25], ["Ga", "8h", 0.3998, 0.8998, 0]]}}, "values": {"formation_energy_eV_per_atom": -0.352, "energy_above_hull_meV_per_atom": 24, "cohesive_energy_eV_per_atom": 2.69, "band_gap_eV": 0.0, "states_at_fermi_level_per_eV_per_atom": 0.99, "unenhanced_sommerfeld_coefficient_mJ_per_K2_per_mol_of_atoms": 2.33, "density_g_per_cm3": 4.58, "volume_Å3_per_atom": 40.59, "magnetic_order": "ferromagnetic", "kind_of_order_is_decided_in_this_method": true, "net_moment_μB_per_formula_unit": 0.79, "dimensions_of_bonding": 3, "is_polar": false, "nearest_neighbours_Å": {"Ga–Ga": 2.45, "Ba–Ga": 3.57}, "neighbours": {"Ba1": "4 Ga at 3.57 Å and 8 Ba at 4.04 Å", "Ba2": "5 Ga (2 at 3.59, 1 at 3.64 and 2 at 3.65 Å) and 8 Ba at 3.99 to 4.52 Å", "Ga1": "8 Ba at 3.65 Å", "Ga2": "1 Ga at 2.45 Å and 8 Ba (2 at 3.57, 4 at 3.59 and 2 at 3.64 Å)"}, "lowest_mixture_of_other_formulas": [{"formula": "Ba8Ga7", "space_group": "P2_13", "share_of_atoms": 0.804, "formation_energy_eV_per_atom": -0.468, "structure_is_from": "the Materials Project"}, {"formula": "Ba", "share_of_atoms": 0.196}], "energy_above_that_mixture_meV_per_atom": 24}, "notes_on_the_results": {"notes": ["The relaxed crystal is itself among the listed phases, one built by analogy with a form of Ca₅Ga₃.", "DFT often gives a metal weak moments that the real one lacks, so this one's may not be real."]}, "run_times": {"relaxation_and_ground_state": ["The learned potential PET-MAD, first guess at the structure, which DFT may not use (16 atoms): 20 s on 4 vCPUs (AMD EPYC).", "r²SCAN single point, 2 runs (16 atoms): 17 s (75 k-points, light settings) and 22 s (16 k-points, spin-polarised) on 4 vCPUs (AMD EPYC).", "r²SCAN single point, 10 runs (spin-polarised, light settings): from 10 s (16 atoms, 64 k-points) to 67 s (32 atoms, 32 k-points) on 16 vCPUs (AMD EPYC), summing to 4.9 min.", "r²SCAN relaxation, 8 runs (spin-polarised): from 22 s (16 atoms, 128 k-points, 2 steps) to 2.4 min (64 atoms, 18 k-points, 4 steps) on 16 vCPUs (AMD EPYC), summing to 9.0 min.", "r²SCAN single point with band energies (16 atoms, 128 k-points, bands at 61 k-points, spin-polarised): 57 s on 16 vCPUs (AMD EPYC).", "Together these used 4.0 vCPU-hours."]}}